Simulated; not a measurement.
{"formula": "BaAu2GeS4", "space_group": "I222", "property": "infrared spectrum", "method": {"name": "r²SCAN+rVV10, from the harmonic vibrations at Γ and the Born charges, with the response to a field in r²SCAN", "program": "dft", "known_error": "In our tests of r²SCAN on 200 measured infrared and Raman lines of 41 crystals, half of the frequencies were within 1.6% and nine in ten within 7%, soft ones worst, but no intensity was compared with a measurement."}, "notes": ["By symmetry, the optical modes are 4A, seen in Raman spectra alone; and 5B1 + 6B2 + 6B3, seen in both Raman and infrared spectra.", "Only a few kinds of bond are examined in naming a mode's motion, so it may also stretch others.", "The lines are at their harmonic, transverse frequencies. Stability away from Γ wasn't calculated. Intensities are areas, averaged over directions and for a mole of the formula as it's written. A relative one has the largest as 100, and is null where symmetry forbids the line. Brackets give the direction of the field that is absorbed. Only the main shares of the kinetic energy are given.", "The values leave out spin–orbit coupling."], "caution": "The crystal's structure or ground state is in some doubt; see the notes after the results.", "structure": {"cell": {"a": 6.365, "b": 7.697, "c": 8.048}, "sites": [["Ba", "2a", 0, 0, 0], ["Au", "4j", 0, 0.5, 0.1805], ["Ge", "2c", 0, 0, 0.5], ["S", "8k", 0.1976, 0.1696, 0.6636]], "relaxed_in": "r²SCAN+rVV10", "starting_structure": "a calculated one, made by putting other elements into a structure from the Materials Project or the Crystallography Open Database and relaxing it with the learned potential PET-OMat"}, "values": {"infrared_active_lines": 17, "strongest_line_cm-1": 368, "its_intensity_km_per_mol": 325, "total_intensity_km_per_mol": 1526, "highest_polar_longitudinal_frequency_cm-1": 388, "lines": [{"frequency_cm-1": 38, "symmetry": "B3 (∥ a)", "relative_intensity": 6, "raman_active": true, "kinetic_energy": "Ba 55%, Au 30%"}, {"frequency_cm-1": 40, "symmetry": "B2 (∥ b)", "relative_intensity": 9, "raman_active": true, "kinetic_energy": "Ba 62%, Au 27%"}, {"frequency_cm-1": 54, "symmetry": "B3 (∥ a)", "relative_intensity": 0, "raman_active": true, "kinetic_energy": "Au 81%, Ba 18%"}, {"frequency_cm-1": 69, "symmetry": "B1 (∥ c)", "relative_intensity": 6, "raman_active": true, "kinetic_energy": "Ba 51%, Au 40%"}, {"frequency_cm-1": 76, "symmetry": "B2 (∥ b)", "relative_intensity": 2, "raman_active": true, "kinetic_energy": "Au 89%"}, {"frequency_cm-1": 88, "symmetry": "B2 (∥ b)", "relative_intensity": 12, "raman_active": true, "kinetic_energy": "Ge 47%, S 28%"}, {"frequency_cm-1": 89, "symmetry": "A", "relative_intensity": null, "raman_active": true, "kinetic_energy": "Au 100%"}, {"frequency_cm-1": 122, "symmetry": "B1 (∥ c)", "relative_intensity": 13, "raman_active": true, "kinetic_energy": "Ge 40%, S 28%, Ba 26%"}, {"frequency_cm-1": 148, "symmetry": "B3 (∥ a)", "relative_intensity": 7, "raman_active": true, "kinetic_energy": "S 64%, Ge 22%"}, {"frequency_cm-1": 162, "symmetry": "B2 (∥ b)", "relative_intensity": 13, "raman_active": true, "kinetic_energy": "S 90%"}, {"frequency_cm-1": 164, "symmetry": "B3 (∥ a)", "relative_intensity": 15, "raman_active": true, "kinetic_energy": "S 49%, Ge 38%"}, {"frequency_cm-1": 194, "symmetry": "A", "relative_intensity": null, "raman_active": true, "kinetic_energy": "S 100%"}, {"frequency_cm-1": 210, "symmetry": "B1 (∥ c)", "relative_intensity": 67, "raman_active": true, "kinetic_energy": "S 82%"}, {"frequency_cm-1": 308, "symmetry": "B1 (∥ c)", "relative_intensity": 10, "raman_active": true, "kinetic_energy": "S 98%", "motion": "stretches Au–S"}, {"frequency_cm-1": 311, "symmetry": "A", "relative_intensity": null, "raman_active": true, "kinetic_energy": "S 100%", "motion": "stretches Au–S"}, {"frequency_cm-1": 317, "symmetry": "B3 (∥ a)", "relative_intensity": 64, "raman_active": true, "kinetic_energy": "S 80%, Au 17%", "motion": "stretches Au–S"}, {"frequency_cm-1": 326, "symmetry": "B2 (∥ b)", "relative_intensity": 43, "raman_active": true, "kinetic_energy": "S 77%, Au 16%", "motion": "stretches Au–S"}, {"frequency_cm-1": 340, "symmetry": "A", "relative_intensity": null, "raman_active": true, "kinetic_energy": "S 100%", "motion": "stretches Ge–S"}, {"frequency_cm-1": 368, "symmetry": "B3 (∥ a)", "relative_intensity": 100, "raman_active": true, "kinetic_energy": "S 74%, Ge 25%", "motion": "stretches Ge–S"}, {"frequency_cm-1": 371, "symmetry": "B2 (∥ b)", "relative_intensity": 45, "raman_active": true, "kinetic_energy": "S 68%, Ge 31%", "motion": "stretches Ge–S"}, {"frequency_cm-1": 375, "symmetry": "B1 (∥ c)", "relative_intensity": 58, "raman_active": true, "kinetic_energy": "S 69%, Ge 31%", "motion": "stretches Ge–S"}]}, "ground_state": {"method": "r²SCAN+rVV10", "program": "dft", "energy_above_hull_meV_per_atom": 16, "magnetic_order": "none"}, "notes_on_the_results": {"notes": ["The Born charges, as means over directions and each element's atoms, are 2.92 for Ba, 0.40 for Au, 2.73 for Ge and −1.61 for S. A line's dipole needn't follow from the mean Born charges, since their principal values run from 2.28 to 3.42 for Ba, from −0.01 to 0.73 for Au, from 1.79 to 3.53 for Ge and from −2.10 to −1.20 for S.", "The remaining notes are on the crystal's structure and ground state.", "The crystal lies 16 meV per atom above another structure of this formula, one built by analogy with a form of BaAu₂SnS₄, in space group C222_1.", "At its size, the gap in r²SCAN+rVV10 is typically 20 to 40% too narrow, by our tests, and can be under half the real one."]}, "run_times": {"this_property": ["r²SCAN+rVV10 finite-difference Γ-point phonons with their ground state (8 atoms, 5×5×5 k-mesh): 46 s on 16 vCPUs (AMD EPYC).", "r²SCAN DFPT permittivity and Born charges with their ground state (8 atoms, 5×5×5 k-mesh, further k-points of its own for the field's response): 24 s on 16 vCPUs (AMD EPYC).", "Together these used 19 vCPU-minutes."]}}